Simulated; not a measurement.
{"formula": "Ca2Ag4Ga3Sn", "space_group": "P-4m2", "property": "Mössbauer parameters", "of": {"nucleus": "119Sn"}, "method": {"name": "r²SCAN", "program": "dft", "known_error": "In our tests its isomer shifts missed 27 measured ones by 0.12 mm/s on average, and its splittings were typically a quarter off, and too large for tin(II)."}, "notes": ["The parameters are for atoms at rest. Velocities are for the γ ray of 23.87 keV. The splitting has the sign of eQVzz, for the excited level's tabulated quadrupole moment Q of −132 mb (Stone, IAEA, INDC(NDS)-0833, 2021).", "The isomer shift is against CaSnO₃ or SnO₂, from the density at the nucleus by a straight line that is fitted to the measured shifts of 27 sites. How well it ranks similar crystals hasn't been tested.", "Spin–orbit coupling is left out, which can move the gradients at and beside Sn. In our tests it moved some heavy elements' by next to nothing, and Bi's in Bi₂Se₃ by over half.", "The remaining notes are on the crystal's structure and ground state.", "r²SCAN puts grey tin, the reference for Sn, about 0.1 eV per atom too far below white tin, the metal (against the real difference in Mehl et al., arXiv:2010.07168). So a metal's formation energy can be about 0.1 eV too high for each Sn atom, as our fit to measured intermetallics also finds, with a wide scatter. That changes its energy above the hull only where elemental Sn is a competing phase."], "values": {"sites": {"Sn": {"isomer_shift_mm_per_s": 2.03, "quadrupole_splitting_mm_per_s": 0.91, "Vzz_1e21_V_per_m2": -11.0, "asymmetry": 0, "Vzz_axis": "along c"}}}, "structure": {"cell": {"a": 4.42, "c": 11.019}, "sites": [["Ca", "2g", 0, 0.5, 0.2402], ["Ag", "1a", 0, 0, 0], ["Ag", "1b", 0.5, 0.5, 0], ["Ag", "2g", 0, 0.5, 0.6492], ["Ga", "1c", 0.5, 0.5, 0.5], ["Ga", "2g", 0, 0.5, 0.877], ["Sn", "1d", 0, 0, 0.5]], "relaxed_in": "r²SCAN", "starting_structure": "a calculated one from the Alexandria database"}, "ground_state": {"method": "r²SCAN", "program": "dft", "energy_above_hull_meV_per_atom": 98, "magnetic_order": "none"}, "notes_on_the_results": {"notes": ["By Löwdin's projections, Sn's valence shell holds 1.46 s and 2.95 p electrons, of which the p orbital along the axis of Vzz holds 1.15 electrons, and the two across it 0.90 each on average. These counts move charge from anions to cations, so they compare only between sites with like neighbours, and to about 0.03 electron. In our tests such counts followed large changes of a gradient, but not always those of about 10%. In a few test crystals an s electron was worth about +3.6 mm/s of shift, and a p electron −0.4."]}, "run_times": {"this_property": ["r²SCAN single point with electric field gradients (10 atoms, 1,960 k-points): 31 s on 16 vCPUs (AMD EPYC).", "r²SCAN single point with electric field gradients (10 atoms, 800 k-points): 50 s on 4 vCPUs (AMD EPYC).", "r²SCAN single point (10 atoms, 384 k-points): 37 s on 4 vCPUs (AMD EPYC).", "Together these used 14 vCPU-minutes."]}}